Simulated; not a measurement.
{"formula": "Lu3Ru", "space_group": "Pnma", "property": "orbital make-up of the electronic states", "method": {"name": "r²SCAN, with Löwdin's projections of the states", "program": "our DFT code", "known_error": "In our tests on 61 crystals, our DFT code and VASP agreed within 0.05 eV on a centre and 1 point on a share nine times in ten, but another choice of orbitals often changes a share by 10 to 60% of itself, and typically moves a centre by 0.1 eV, or by 0.3 for an early metal's d and 0.7 for a metal's p."}, "notes": ["Our DFT code projects the states on free atoms' orbitals, made orthogonal by Löwdin's method, and our own script averages over energy, so counts and shares are approximate.", "A shell's centre is the mean energy of the middle 80% of its filled states, over all its element's atoms, and its marks are the means around their 10% and 90% points. Its count includes its share of the bonds, so a formally empty shell has one too.", "Energies are from the Fermi level, and states are counted down to −12 eV, or −17 for Lu 5d. A shell may have gaps between its marks, so its centre is a mean and needn't be a level. Weight in a distant band can pull a mark far out, and the centre too.", "Densities of states are of both spins, and are converged to about 5%, except beside narrow peaks and in dips. Those at the Fermi level are averaged over about 0.1 eV, so beside a steep edge they take in its tail.", "The rest of the states lies in shells that aren't named, such as most elements' outer s, or in no orbital, as between the atoms. Most metals' empty p shells aren't projected on, so their neighbours' counts and shares take in part of that weight.", "The d shell of Lu is wide enough to take in part of the neighbours' states, so its weight in the filled states and at the Fermi level can be too high.", "r²SCAN puts Lu's filled 4f levels too high, so their centre is too shallow.", "These states are calculated without spin–orbit coupling, which would split Lu 4f."], "values": {"filled_shells": {"Lu 5d": {"electrons_per_atom": 2.0, "centre_eV": -1.89, "lower_mark_eV": -3.4, "upper_mark_eV": -0.3}, "Lu 4f": {"electrons_per_atom": 14.0, "centre_eV": -4.92, "lower_mark_eV": -5.0, "upper_mark_eV": -4.9}, "Ru 4d": {"electrons_per_atom": 7.6, "centre_eV": -2.22, "lower_mark_eV": -3.1, "upper_mark_eV": -1.3}}, "states_at_the_fermi_level_per_eV_per_atom": 0.53, "mean_states_per_eV_per_atom_in_ranges_from_the_fermi_level": {"−1.5 to 0 eV": 0.61, "−0.3 to 0 eV": 0.61, "0 to 0.3 eV": 0.7, "0 to 1.5 eV": 1.01}, "shares_at_the_fermi_level_percent": {"Lu 5d": 73, "Ru 4d": 10, "the rest": 16}, "states_at_the_fermi_level_per_eV_per_atom_of_its_element": {"Lu 5d": 0.52, "Lu 4f": 0.002, "Ru 4d": 0.22}}, "structure": {"cell": {"a": 7.172, "b": 8.832, "c": 6.124}, "sites": [["Lu", "4c", 0.0405, 0.25, 0.1261], ["Lu", "8d", 0.1766, 0.0624, 0.668], ["Ru", "4c", 0.3853, 0.25, 0.9655]], "relaxed_in": "r²SCAN", "starting_structure": "a calculated one from the Materials Project"}, "ground_state": {"method": "r²SCAN", "program": "our DFT code", "energy_above_hull_meV_per_atom": 0, "magnetic_order": "none"}, "notes_on_the_results": {"notes": ["Within 1.5 eV of the Fermi level the density of states, per eV and atom and averaged over about 0.1 eV, is highest (1.38) at +1.40 eV. Within 1.5 eV of the Fermi level it is lowest (0.40) at −0.90 eV."]}, "run_times": {"this_property": ["Our DFT code, r²SCAN single point with density of states (16 atoms, 120 k-points, 792-point k-mesh for the density of states): 89 s on 16 vCPUs (AMD EPYC)."]}}